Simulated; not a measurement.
{"formula": "K3Pu2ZrSe6", "space_group": "C2/m", "property": "orbital make-up of the electronic states", "method": {"name": "r²SCAN+rVV10, with Löwdin's projections of the states", "program": "our DFT code", "known_error": "In our tests on 61 crystals, our DFT code and VASP agreed within 0.05 eV on a centre and 1 point on a share nine times in ten, but another choice of orbitals often changes a share by 10 to 60% of itself, and typically moves a centre by 0.1 eV, or by 0.3 for an early metal's d and 0.7 for a metal's p."}, "notes": ["Our DFT code projects the states on free atoms' orbitals, made orthogonal by Löwdin's method, and our own script averages over energy, so counts and shares are approximate.", "A shell's centre is the mean energy of the middle 80% of its filled states, over all its element's atoms, and its marks are the means around their 10% and 90% points. Its count includes its share of the bonds, so a formally empty shell has one too.", "Energies are from the Fermi level, and states are counted down to −12 eV, or −17 for K 3p, Pu 6d, Zr 4d and Se 4p. A shell may have gaps between its marks, so its centre is a mean and needn't be a level. Weight in a distant band can pull a mark far out, and the centre too.", "In reality the 5f states of Pu are much changed by spin–orbit coupling and by correlation, which are left out, so their figures are only a rough guide.", "Densities of states are of both spins, and are converged to about 5%, except beside narrow peaks and in dips. Those at the Fermi level are averaged over about 0.1 eV, so beside a steep edge they take in its tail.", "The empty d shell of K isn't projected on, though those of Ca, Sr and Ba are. So the other atoms' figures take in part of that weight, and can read up to about a fifth higher than they would beside one of those three.", "The rest of the states lies in shells that aren't named, such as most elements' outer s, or in no orbital, as between the atoms. Most metals' empty p shells aren't projected on, so their neighbours' counts and shares take in part of that weight.", "The d shell of Pu is wide enough to take in part of the neighbours' states, so its weight in the filled states and at the Fermi level can be too high.", "These states are calculated without spin–orbit coupling, which would split Se 4p.", "The remaining notes are on the crystal's structure and ground state.", "A partly filled 5f shell has several states in r²SCAN, and a calculation can end in one that is up to 0.1 eV per atom above the lowest, with another gap and another ranking of the magnetic orders. In our tests, r²SCAN's volumes for metals with moments on plutonium ran from 6% too small to 10% too large.", "The ground state's moments on plutonium are the spins alone, without the orbital moments that spin–orbit coupling brings. The real moments on plutonium, and their order, may be quite different, and in many such metals they vanish.", "DFT can miss strong correlation in the 5f bands of plutonium, so the real states at the Fermi level may be quite different.", "r²SCAN+rVV10 can give a metal moments that are too large, or that the real one lacks, and can choose the wrong order."], "caution": "The crystal's structure or ground state is in some doubt; see the notes after the results.", "structure": {"cell": {"a": 7.198, "b": 12.627, "c": 7.925, "beta": 108.01}, "sites": [["K", "2a", 0, 0, 0], ["K", "4g", 0, 0.3288, 0], ["Pu", "4h", 0, 0.1657, 0.5], ["Zr", "2d", 0, 0.5, 0.5], ["Se", "4i", 0.2545, 0, 0.7093], ["Se", "8j", 0.2255, 0.3437, 0.7072]], "relaxed_in": "r²SCAN+rVV10", "starting_structure": "a calculated one from the Alexandria database"}, "values": {"filled_shells": {"K 3p": {"electrons_per_atom": 6.0, "centre_eV": -15.11, "lower_mark_eV": -15.3, "upper_mark_eV": -14.8}, "Pu 6d": {"electrons_per_atom": 2.0, "centre_eV": null, "lower_mark_eV": null, "upper_mark_eV": -2.7}, "Pu 5f": {"electrons_per_atom": 5.5, "centre_eV": -0.99, "lower_mark_eV": -2.3, "upper_mark_eV": -0.5}, "Zr 4d": {"electrons_per_atom": 2.6, "centre_eV": null, "lower_mark_eV": null, "upper_mark_eV": -0.8}, "Se 4p": {"electrons_per_atom": 4.7, "centre_eV": -3.55, "lower_mark_eV": -4.7, "upper_mark_eV": -2.6}}, "states_at_the_fermi_level_per_eV_per_atom": 0.46, "mean_states_per_eV_per_atom_in_ranges_from_the_fermi_level": {"−1.5 to 0 eV": 0.55, "−0.3 to 0 eV": 0.27, "0 to 0.3 eV": 0.48, "0 to 1.5 eV": 0.5}, "shares_at_the_fermi_level_percent": {"Pu 5f": 63, "Zr 4d": 22, "Pu 6d": 7, "Se 4p": 4, "the rest": 4}, "states_at_the_fermi_level_per_eV_per_atom_of_its_element": {"Pu 6d": 0.19, "Pu 5f": 1.76, "Zr 4d": 1.21, "Se 4p": 0.041}}, "ground_state": {"method": "r²SCAN+rVV10", "program": "our DFT code", "energy_above_hull_meV_per_atom": 9, "magnetic_order": "ferromagnetic", "kind_of_order_is_decided_in_this_method": false}, "notes_on_the_results": {"notes": ["Part of Pu 6d lies far down, among the s bands, which pull its lower mark down to −13.6 eV, and can pull its centre too, which comes out at −5.45 eV, so neither is given as a value.", "Part of Zr 4d lies far down, among the s bands, which pull its lower mark down to −8.6 eV, and can pull its centre too, which comes out at −3.80 eV, so neither is given as a value.", "Within 1.5 eV of the Fermi level the density of states, per eV and atom and averaged over about 0.1 eV, is highest (1.48) at −0.65 eV. It stays above half of that from −0.83 to −0.53 eV. Unaveraged, it is under 0.002, as in a gap or a very light band, from about +1.13 to +1.43 eV.", "The remaining notes are on the crystal's structure and ground state.", "The magnetic order is undecided, since the lowest states are too close to rank with confidence."]}, "run_times": {"this_property": ["Our DFT code, r²SCAN+rVV10 single point with density of states (12 atoms, 180 k-points, 1,089-point k-mesh for the density of states, spin-polarised): 2.7 min on 16 vCPUs (AMD EPYC)."]}}